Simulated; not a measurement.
{"fragment": "CH3CH2I", "formula": "C2H5I", "covered_by": "I*, 5 in the cell, or 4.8 a nm²", "face": "Ir(111)", "about": "Part of a network of reactions for the thermal atomic layer deposition of Ir on itself. The slab was cut from the crystal at rev-vdW-DF2's lattice (a = 3.859 Å), and is 11.1 Å thick, with its lowest 67% of atoms held. In rev-vdW-DF2's tests of this slab with Cl, CO and an adatom, a finer k-mesh than the energies' moved an energy of adsorption by up to 0.02 eV (1.0%), a wider cell (where the site was the same) by 0.05 eV (2.3%), and more held layers by 0.06 eV (2.9%), where the percentages are of those energies' mean size.", "method": "Plane-wave PAW DFT in our DFT code. rev-vdW-DF2 made the structures and vibrations, from starts that learned potentials proposed, and r²SCAN+rVV10, optB88-vdW and RPBE are single points on those structures. optB88-vdW is close kin to rev-vdW-DF2, so their agreement shows little. RPBE has no dispersion, so it binds large fragments too weakly, to the slab and to each other. A star marks what is adsorbed. Energies are electronic, with no zero-point energy unless they say so. PET-MAD ran with D3 dispersion. The slab is Ir96, with its lowest 64 atoms held, in a cell of 1.03 nm² by 30 Å, with a dipole correction. Its k-mesh is 2×2 shifted for structures and 3×3 shifted for energies, which are extrapolated from a Gaussian smearing of 0.2 eV. Each energy had a search for lower electronic states. rev-vdW-DF2's also tested for a magnet, and the other methods have spin only where it found one. In a bond or a structure the slab's atoms are marked (s) and the layer's (l), and z is from the slab's highest atom under the layer alone. Atoms count as bonded within 1.22 times the sum of their covalent radii plus 0.1 Å, and hollows of different stacking aren't told apart. Wavenumbers are with the slab held still, so by the reduced mass the stretch of a bond to one of its atoms is too low, by up to about half where that atom is much the lighter. The layer is held still too, so the stretch of a heavy atom's bond to one of its light atoms can be several times too low. The layer's copies are spectators, and whatever the equation names is added to them. Every structure has that same count, which stay whole on the slab but are arranged anew, and its energy is taken against the layer alone, as its own search arranged it, which needn't be the lowest way. What is added can squeeze the spectators into the rest of a small cell, which can cost more than on a wide face at this coverage. Only a metal atom that is added, bare or in a complex, may bond to spectators, and not if one of its ligands is their like. Any other bond to one counts as another species, and so as another step. Whether such a layer would form, or last at a process's temperature, isn't tested here.", "the_layer_alone_in_rev-vdW-DF2": {"copies_by_their_bonds": {"I to 3 Ir": 4, "I to 2 Ir": 1}}, "known_errors": ["Against 9 binding energies of H, O and small molecules on Ru, Rh and Ir, derived from measurements, the mean absolute error was 0.33 eV (29% of the mean size) in rev-vdW-DF2, 0.49 (43%) in r²SCAN+rVV10, 0.33 (29%) in optB88-vdW and 0.29 (25%) in RPBE. In rev-vdW-DF2, all of them were too strong. RPBE's error is mostly that of NH₃ and two alkanes, which it binds too weakly or not at all. In rev-vdW-DF2, 7 differences between them of over 0.2 eV (0.61 on average) were 25% off, and 100% had the right sign. So rev-vdW-DF2 missed our pass mark (0.2 eV and 25%, with differences under 50% off and 85% right in sign). Trends between faces are barely tested. No measured case had a halogen, a precursor or a large ligand, or was on Mo or a compound.", "That check is of clean faces. Among spectators only two values were checked, water's binding among O on Ru and CO's barrier to burning among O on Rh (with 0.44 of a layer, against the measured 0.5), and the mean absolute error was 0.18 eV (20% of the mean size) in rev-vdW-DF2, 0.33 (37%) in r²SCAN+rVV10, 0.18 (21%) in optB88-vdW and 0.27 (30%) in RPBE. These are too few for a pass.", "A lower arrangement may exist. A fragment that is no step's reactant has seldom had such a start.", "Of 161 random states and tops on covered faces, a search twice as long from another seed found one lower by over 0.1 eV for 29 (18%), by 1.12 eV at most, and only a higher one for 25. It found one for 1 of the 2 that had none.", "In 14 random cases with no spin in the narrower cells, VASP's r²SCAN+rVV10 gave the saddles' heights over their two ends within 0.008 eV of this program's on average (1.0% of their mean size), and 0.04 eV at worst."], "search": "The learned potential PET-MAD relaxed 72 starts, and then 32 changes to the lowest. Another learned potential relaxed the lowest again. DFT relaxed 5 of the proposed structures.", "reaction": "CH3CH2I(g) → CH3CH2I*", "its_energy_eV": {"covered": {"rev-vdW-DF2": -0.59, "r²SCAN+rVV10": -0.76, "optB88-vdW": -0.68, "RPBE": 0.58, "range": "1.34 eV, 205% of their mean size (0.17 eV without RPBE)", "signs": "differ, but only by RPBE's"}, "clean": {"rev-vdW-DF2": -1.17, "r²SCAN+rVV10": -1.42, "optB88-vdW": -1.13, "RPBE": -0.15}}, "rise_from_the_clean_face_eV": {"rev-vdW-DF2": 0.58, "r²SCAN+rVV10": 0.66, "optB88-vdW": 0.45, "RPBE": 0.73, "range": "0.28 eV, 46% of their mean size (0.21 eV without RPBE)", "signs": "agree"}, "in_rev-vdW-DF2": {"bonded": "I to 1 Ir", "bonded_on_the_clean_face": "I to 3 Ir", "bonds_to_the_slab_Å": {"I8–Ir(s)": [2.71]}, "own_bonds_Å": {"C1–H2": 1.1, "C1–H3": 1.1, "C1–H4": 1.1, "C1–C5": 1.51, "C5–H6": 1.09, "C5–H7": 1.1, "C5–I8": 2.2}, "bader_charge_e": 0.22, "bader_charges_e": {"C1": 0.03, "H2": 0.02, "H3": 0.0, "H4": 0.01, "C5": -0.14, "H6": 0.04, "H7": 0.07, "I8": 0.18}, "work_function_eV": {"the_layer_alone": 4.37, "with_it": 4.1}, "wavenumbers_cm-1": "43 61 65 84 93 148 236 247 453 719 936 949 1037 1175 1200 1357 1393 1429 1438 2938 2971 2996 3018 3055", "to_the_nearest_spectators_Å": ["H7–I(l) 2.87", "I8–I(l) 3.68", "I8–I(l) 4.00"], "structure_Å": "C1 0.00 0.00 5.00; H2 -0.13 1.03 5.37; H3 0.73 -0.50 5.65; H4 -0.97 -0.51 5.10; C5 0.45 0.06 3.56; H6 1.43 0.53 3.41; H7 -0.29 0.48 2.88; I8 0.72 -1.98 2.76; Ir(s) 0.92 -1.80 0.07; I(l) -3.14 0.82 2.76; I(l) 3.95 -0.30 2.23; I(l) -0.46 -5.76 2.25"}, "run_times": ["a search for a fragment's layers with the learned potential PET-MAD (106 atoms): 1,643 s on 16 vCPUs (AMD EPYC).", "anneals by molecular dynamics, and relaxations with a learned potential, and not DFT (101 atoms): 94 s on one shared H100.", "relaxations with a learned potential, and not DFT, 2 runs (101 to 109 atoms): 1 to 2 s each on one shared H100.", "rev-vdW-DF2 relaxation of a slab in our DFT code, 9 runs (101 to 109 atoms): 98 to 1,037 s each on 16 vCPUs (AMD EPYC, Intel Xeon).", "rev-vdW-DF2 single point on a slab in our DFT code, with a search for lower electronic states, 4 runs (101 to 109 atoms): 171 to 1,177 s each on 16 vCPUs (AMD EPYC, Intel Xeon).", "a search for a fragment's poses with the learned potential PET-MAD (104 atoms): 431 s on 16 vCPUs (AMD EPYC).", "a search for a fragment's poses among spectators with the learned potential PET-MAD (109 atoms): 412 s on 16 vCPUs (AMD EPYC).", "r²SCAN+rVV10 single point on a slab in our DFT code, with a search for lower electronic states, 2 runs (101 to 109 atoms): 255 to 257 s each on 16 vCPUs (AMD EPYC).", "optB88-vdW single point on a slab in our DFT code, with a search for lower electronic states, 2 runs (101 to 109 atoms): 171 to 345 s each on 16 vCPUs (Intel Xeon).", "RPBE single point on a slab in our DFT code, with a search for lower electronic states, 2 runs (101 to 109 atoms): 80 to 169 s each on 16 vCPUs (AMD EPYC, Intel Xeon).", "rev-vdW-DF2 force constants of an adsorbate by finite differences in our DFT code, 2 runs (109 atoms): 1,552 to 1,593 s each on 16 vCPUs (Intel Xeon)."]}